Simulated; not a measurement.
{"formula": "Al5P3Se3", "space_group": "Pmm2", "property": "lattice thermal conductivity", "of": {"temperature_K": 300}, "method": {"name": "the phonons' Boltzmann equation with three-phonon, four-phonon and isotope scattering, and wave-like tunnelling between branches, on forces from r²SCAN", "program": "The DFT code, phono3py 4.13 and FourPhonon 1.3, with our own scripts for the force constants", "known_error": "In our test of r²SCAN near 300 K on 44 crystals that are bonded in three dimensions, it lay typically 13% above single crystals' measured values and 50% above polycrystals', and one in ten was off by a factor of 2."}, "notes": ["The conductivity is a mean over directions, for the perfect lattice as it is at 0 K, whether or not that survives to this temperature.", "The force constants were fitted to the forces in 128 randomly displaced supercells, with Born charges found by perturbation theory with r²SCAN.", "The strongest bonds set the cubic forces' share, which says little of a loosely held atom.", "The carriers' medians are weighted by the heat that each mode carries, and that of the free path needn't be the product of the other two. These medians follow whichever modes still carry the heat, so more scattering can raise them.", "The carriers' speed along a direction is only its part that way, and the figures that name no direction are of the mean.", "Branches are counted from the lowest at each wavevector.", "The phonons' mesh has 825 wavevectors, and a listed mode's share of the heat is that of all its equivalent wavevectors together. The modes nearest Γ also stand for the longer waves that the mesh misses, so their shares, and those of the lowest frequencies, depend on the mesh.", "Tunnelling between branches is in the conductivity, and is left out of the shares of the heat and of the medians.", "The grains' walls are taken to scatter every phonon. The values by axis within one grain include tunnelling.", "The crystal is taken as perfectly ordered, and any mixing of its elements on one kind of site, as in a solid solution, would usually lower the conductivity, and greatly if their masses differ widely.", "An element's sites are numbered in the order in which the structure lists them.", "Wavevectors q are in the reciprocal axes of the conventional cell.", "The remaining notes are on the crystal's structure and ground state.", "The gap in r²SCAN is typically 20 to 30% too narrow, by our tests."], "structure": {"cell": {"a": 3.866, "b": 11.598, "c": 5.53}, "sites": [["Al", "1a", 0, 0, 0], ["Al", "2g", 0, 0.3379, 0.0051], ["Al", "2h", 0.5, 0.1642, 0.4965], ["P", "1c", 0.5, 0, 0.7499], ["P", "2g", 0, 0.1679, 0.2482], ["Se", "1b", 0, 0.5, 0.2512], ["Se", "2h", 0.5, 0.3387, 0.7344]], "relaxed_in": "r²SCAN", "starting_structure": "a calculated one, made by putting other elements into a structure from the Materials Project or the Crystallography Open Database and relaxing it with the learned potential PET-OMat"}, "values": {"conductivity_W_per_m_K": 16, "conductivity_by_axis_W_per_m_K": {"a": 25, "b": 10, "c": 12}, "isotopically_pure_conductivity_W_per_m_K": 17, "conductivity_in_100_nm_grains_W_per_m_K": 8.3, "conductivity_by_axis_within_one_100_nm_grain_W_per_m_K": {"a": 15, "b": 4.4, "c": 5.9}, "frequency_below_which_heat_is_carried_in_100_nm_grains_cm-1": {"50%": 98, "90%": 200}, "percent_of_heat_by_the_lowest_three_branches_in_100_nm_grains": 35, "lattice_thermal_diffusivity_mm2_per_s": 10, "isochoric_heat_capacity_MJ_per_m3_K": 1.57, "heat_carriers": {"median_free_path_nm": 80, "median_speed_km_per_s": 2.6, "median_lifetime_ps": 31, "percent_of_heat_capacity_that_carries_half_the_heat": 2.0}, "heat_carriers_along_the_best_direction": {"median_speed_km_per_s": 2.2, "median_lifetime_ps": 19, "percent_of_heat_capacity_that_carries_half_the_heat": 2.5}, "heat_carriers_along_the_worst_direction": {"median_speed_km_per_s": 1.9, "median_lifetime_ps": 55, "percent_of_heat_capacity_that_carries_half_the_heat": 0.36}, "frequency_below_which_heat_is_carried_cm-1": {"50%": 65, "90%": 174}, "percent_of_heat_by_frequency_cm-1": {"0 to 25": 11, "25 to 50": 27, "50 to 75": 18, "75 to 100": 13, "100 to 125": 7, "125 to 150": 6, "150 to 175": 8, "175 to 200": 4, "200 to 225": 1, "over 225": 4}, "percent_of_heat_by_branch": {"1": 22, "2": 20, "3": 15, "4": 5, "5": 4, "6": 4, "7 to 33": 30}, "modes_that_carry_the_most_heat": [{"branch": 1, "at": "q = (1/15, 1/5, 1/11)", "equivalent_wavevectors": 8, "frequency_cm-1": 27, "speed_km_per_s": 2.9, "lifetime_ps": 160, "percent_of_heat": 2.0}, {"branch": 3, "at": "q = (0, 0, 1/11)", "equivalent_wavevectors": 2, "frequency_cm-1": 30, "speed_km_per_s": 5.3, "lifetime_ps": 140, "percent_of_heat": 1.9}, {"branch": 3, "at": "q = (0, 1/5, 0)", "equivalent_wavevectors": 2, "frequency_cm-1": 35, "speed_km_per_s": 5.7, "lifetime_ps": 110, "percent_of_heat": 1.8}, {"branch": 3, "at": "q = (1/15, 0, 0)", "equivalent_wavevectors": 2, "frequency_cm-1": 35, "speed_km_per_s": 5.4, "lifetime_ps": 120, "percent_of_heat": 1.7}, {"branch": 2, "at": "q = (1/15, 1/5, 0)", "equivalent_wavevectors": 4, "frequency_cm-1": 32, "speed_km_per_s": 3.6, "lifetime_ps": 140, "percent_of_heat": 1.5}, {"branch": 1, "at": "q = (0, 1/5, 1/11)", "equivalent_wavevectors": 4, "frequency_cm-1": 24, "speed_km_per_s": 3.0, "lifetime_ps": 200, "percent_of_heat": 1.5}, {"branch": 1, "at": "q = (1/15, 1/5, 0)", "equivalent_wavevectors": 4, "frequency_cm-1": 27, "speed_km_per_s": 3.4, "lifetime_ps": 140, "percent_of_heat": 1.4}, {"branch": 2, "at": "q = (1/15, 0, 1/11)", "equivalent_wavevectors": 4, "frequency_cm-1": 25, "speed_km_per_s": 3.0, "lifetime_ps": 190, "percent_of_heat": 1.4}], "heat_capacity_weighted_anharmonic_linewidth_percent_of_frequency": 0.49, "cubic_forces_at_classical_thermal_displacements_percent_of_harmonic": 16, "four_phonon_percent_of_heat_carrying_phonons_scattering": 11, "tunnelling_percent_of_conductivity": 1}, "ground_state": {"method": "r²SCAN", "program": "dft", "energy_above_hull_meV_per_atom": 5, "magnetic_order": "none"}, "notes_on_the_results": {"notes": ["The conductivity would be 15% higher without four-phonon scattering, and 4% lower in the relaxation-time approximation.", "Our own correction for the longest sound waves, which phono3py's mesh samples poorly, gives 10% of the conductivity.", "By the fitted force constants, the lowest optical mode at Γ is 56 cm⁻¹, moving the atoms mostly along a, with 85% of its kinetic energy on Se (82% on Se1); and the lowest mode of the waves that double the cell, at q = (0, 1/2, 0), is 28 cm⁻¹, moving the atoms mostly along a, with 36% of its kinetic energy on Al (16% on Al3 and 11% on Al2), 35% on Se (35% on Se2) and 29% on P (19% on P2 and 10% on P1). Under 40 cm⁻¹ the fit can be off by tens of cm⁻¹, and can hide a weak instability. A mode can be low because its atoms are heavy, so these shares needn't show which atom is held most loosely.", "A separate calculation of its harmonic spectrum, by frozen waves, found no imaginary mode at its own wavevectors."]}, "run_times": {"this_property": ["Drawing of randomly displaced supercells: 1 s on 4 vCPUs (AMD EPYC).", "r²SCAN single point, 128 runs: from 7 s (33 atoms, 12 k-points) to 19 s (55 atoms, 12 k-points) on 16 vCPUs (AMD EPYC), summing to 22 min.", "r²SCAN single point, 4 runs (33 atoms, 10 k-points): 14 to 19 s each on 4 vCPUs (AMD EPYC), summing to 65 s.", "r²SCAN DFPT permittivity and Born charges with their ground state (11 atoms, 100 k-points, further k-points of its own for the field's response): 32 s on 16 vCPUs (AMD EPYC).", "phono3py and FourPhonon, phonon Boltzmann transport with three-phonon scattering and randomly sampled four-phonon processes, after a fit of force constants to given forces (11 atoms, 825 three-phonon q-points): 8.0 min on 16 vCPUs (Intel Xeon).", "Together these used 8.1 vCPU-hours."]}}